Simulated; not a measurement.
{"formula": "MgZrO3", "space_group": "R-3", "property": "band gap under pressure", "method": {"name": "r²SCAN, from cells of slightly less and more volume with the shape and atoms relaxed, at 0 K", "program": "dft", "known_error": "In our tests of r²SCAN on nine mostly stiff crystals without moments, the gap's dE/d ln V was on average 1.0 eV from the measured one and its dE/dP 7 meV per GPa, though a soft crystal's error per GPa can be many times that."}, "notes": ["The remaining notes are on the crystal's structure and ground state.", "The gap in r²SCAN is typically 20 to 30% too narrow, by our tests."], "caution": "Some of these results are doubtful; see the notes after them.", "values": {"gap_slope_with_pressure_meV_per_GPa": -0.6, "gap_slope_with_log_volume_eV": 0.09, "least_direct_gap_slope_with_log_volume_eV": 0.05, "hydrostatic_bulk_modulus_GPa": 153}, "structure": {"cell": {"a": 5.335, "c": 14.124}, "sites": [["Mg", "6c", 0, 0, 0.1456], ["Zr", "6c", 0, 0, 0.3588], ["O", "18f", 0.0034, 0.3013, 0.251]], "relaxed_in": "r²SCAN", "starting_structure": "a calculated one from the Alexandria database"}, "ground_state": {"method": "r²SCAN", "program": "dft", "energy_above_hull_meV_per_atom": 70, "band_gap_eV": 5.1, "magnetic_order": "none"}, "notes_on_the_results": {"notes": ["With 2% less and more volume (steps of 0.02 in ln V), and the shape and atoms relaxed, the pressure changes by +3.19 and −2.94 GPa, which is a bulk modulus of 153 GPa. Each 1% of volume changes a by 0.27% and c by 0.47%.", "The r²SCAN gap changes by −3 meV when squeezed and by +1 meV when stretched, so dE/d ln V is 0.09 eV and dE/dP is −0.6 meV per GPa. The two sides differ, so that slope is rough.", "The least direct gap changes by −3 meV when squeezed and by −1 meV when stretched, so its dE/d ln V is 0.05 eV and its dE/dP is −0.3 meV per GPa. The two sides differ, so that slope is rough.", "A slope of under 1 eV in the volume is within the method's error, so even its sign is unsure.", "The remaining notes are on the crystal's structure and ground state.", "Another structure of this formula, one from Alexandria in space group R3c, lies 23 meV per atom below the crystal."]}, "run_times": {"this_property": ["r²SCAN relaxation in a fixed cell, 5 runs (10 atoms, 7×7×7 k-mesh): from 6 s (1 step) to 10 s (5 steps) on 16 vCPUs (AMD EPYC), summing to 35 s.", "r²SCAN single point with band energies, 3 runs (10 atoms, 98 k-points, bands at 55 k-points): 7 to 8 s each on 4 vCPUs (AMD EPYC), summing to 23 s.", "Together these used 11 vCPU-minutes."]}}